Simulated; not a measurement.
{"property": "adsorption energy", "adsorbate": "AlMe3", "adsorbate_name": "trimethylaluminium", "adsorbate_formula": "C3H9Al", "surface": "bare rutile GeO₂(110)", "series": ["Adsorption of the methylaluminium chlorides on bare rutile GeO₂(110), changing the number of Cl", "Adsorption of compounds of Al on bare rutile GeO₂(110), changing the ligands", "Adsorption of the compounds MMe3 on bare rutile GeO₂(110), changing the central atom M", "Adsorption of AlMe3 on the bare (110) faces of rutile oxides, changing the metal"], "definition": "The energy of the slab with one adsorbate, less those of the relaxed clean slab and the free adsorbate, so that a negative one means binding. It has no zero-point, thermal or spin–orbit term.", "method": "Plane-wave PAW DFT, with a dipole correction and Gaussian smearing of 0.01 eV, extrapolated to none. r²SCAN+rVV10 relaxed the slabs at a cutoff of 570 eV with the Γ point. rev-vdW-DF2, RPBE-D3 and HSE06-D3 are self-consistent single points on those structures, at 510 eV. D3 is the dftd3 library's, with zero damping for RPBE and Becke–Johnson damping for HSE06. The free adsorbate is in a box, at Γ, relaxed from a conformer that the learned potential OrbMol chose. The DFT code's cutoffs are the middle of a smooth edge, and its single points have its search for lower electronic states. The slab's runs have no spin, and that with the adsorbate was tested for a magnetic state. This state may have a partly filled band, so it and the clean slab also had single points with a Γ-centred 3×3 mesh. Those move its energy in r²SCAN+rVV10 only by 0.02 eV (1% of the first value), and the first mesh's values are kept.", "slab": "The slab was cut from the bulk crystal, with 4 trilayers, of which the lowest 2 are held. Its back is bare and relaxed. Its cell has 96 O and 48 Ge, and one adsorbate on one side, which is 0.93 per nm².", "search": "The learned potential PET-MAD with D3 and another learned potential proposed poses from 240 starts and 48 further moves. DFT took a few steps in 12 trials, and went on to relax 7. The search was for the whole molecule, and didn't look for its reactions, whose products may lie much lower. Starts were put in contact, so a barrier may lie between the gas and a structure here.", "known_errors": "Against 25 measured energies of small molecules on bare MgO, TiO₂ and ZnO, r²SCAN+rVV10 passed our check. It missed them by 0.12 eV on average (20% of their mean), always binding too strongly, and changes between like cases by 0.08 eV (23%). The other methods' errors in the energies were 9% in rev-vdW-DF2, 17% in RPBE-D3, 24% in HSE06-D3 and 19% in ωB97M-V. None of those adsorbates had Al, so this case counts as unchecked. In 76 adsorptions of molecules on silicon and, less often, its oxide and nitride, mostly weak ones, the mean differences from our values corrected to CCSD(T) were 8% (0.05 eV) for r²SCAN+rVV10, 10% for rev-vdW-DF2, 12% for ωB97M-V, 15% for RPBE-D3 and 17% for HSE06-D3. In 70 random cases, two searches that were at least as thorough as this one differed by over 0.05 eV in five (by up to 1.2 eV, or about 50%), and in a sixth only one of them found a minimum with the molecule whole. So a lower structure is missed in a few per cent or more. In 25 cases, 1.3 to 2 times the area moved the energy by 0.02 eV on average (1%), and 0.19 at most. In 27 cases on nine crystalline faces, a slab half as thick again moved it by 0.01 eV on average (1%) and 0.08 at most, but on rutile TiO₂(110) the thickness moved it by up to 0.3 eV (12%).", "notes": ["Binding on this face changes with the number of layers. On the bare slab, split water is bound about 0.1 eV (7%) more weakly than with five or six.", "The energies count from a single molecule, but its vapour can be largely dimers or larger clusters, from which it would bind less strongly."], "doubts": ["Some of these results are doubtful; see the notes after them."], "adsorption_energy_eV": {"r²SCAN+rVV10": -1.3, "rev-vdW-DF2": -1.11, "RPBE-D3": -1.01, "HSE06-D3": -1.28}, "agreement": "The 4 functionals agree on the sign. They span 0.29 eV, or 22% of r²SCAN+rVV10's value.", "the_same_from_half_of_Al2Me6_eV": {"r²SCAN+rVV10": -0.74, "rev-vdW-DF2": -0.67, "RPBE-D3": -0.59, "HSE06-D3": -0.76}, "lower_product_from_another_start": {"about": "So in r²SCAN+rVV10 the whole adsorbate is at best metastable. The barrier to this wasn't calculated and may be high, and other products may lie lower.", "binding": "It is split into CH3Al (bonded to the surface's O) and 2 × CH3 (bonded to the surface's Ge). Within the adsorbate 2 Al–C bonds opened. Within the slab 1 Ge–O bond opened.", "energy_from_the_same_zero_eV": {"r²SCAN+rVV10": -3.9, "rev-vdW-DF2": -3.59, "RPBE-D3": -3.28, "HSE06-D3": -3.92}}, "log10_of_the_desorption_rate_per_s": {"about": "Only an estimate, which takes the binding energy for the barrier. Its prefactor of 1e16 per second is assumed, and could be off by two or three powers of ten. Each 0.1 eV of error in the energy is about another, and r²SCAN+rVV10 mostly binds too strongly, so the true rate is probably higher, and may lie outside the range. A reaction may come first.", "150 °C": {"r²SCAN+rVV10": 1, "range_over_the_functionals": [1, 4]}, "300 °C": {"r²SCAN+rVV10": 5, "range_over_the_functionals": [5, 7]}}, "in_r²SCAN+rVV10": {"geometry": {"about": "A bond here is a distance within 0.4 Å of the sum of two covalent radii, or 0.3 Å with H.", "binding": "Its Al is bonded to 1 O of the surface.", "bonds_to_the_surface": {"adsorbate Al (which had bonds to 3 C) to surface O (which had bonds to 2 Ge)": {"ang": [1.99], "bond_index_ICOBI": [0.39]}}, "height_of_its_lowest_C_over_the_outermost_O_ang": 1.64, "its_most_changed_bonds_free_and_adsorbed_ang": {"Al–C": [[1.953, 2.006], [1.953, 1.997], [1.953, 1.97]]}, "angles_free_and_adsorbed_deg": {"at its bonded Al": [[120.0, 120.0, 120.0], [107.2, 116.3, 118.2]]}, "largest_move_in_the_slab_but_for_H_ang": {"O": 0.12}, "shortest_distance_to_its_periodic_images_ang": 6.34}, "parts_of_the_energy_eV": {"straining_the_slab": 0.25, "straining_the_adsorbate": 0.47, "between_its_periodic_images_without_the_slab": 0.0, "joining_the_two_in_those_shapes": -2.02}, "rVV10's_term_within_the_whole_eV": -0.44, "bader_charges_e": {"net_on_the_adsorbate's_atoms": 0.14, "at_its_closest_bonds_before_and_after": {"adsorbate Al (which had bonds to 3 C)": [2.35, 2.41], "surface O (which had bonds to 2 Ge)": [-1.23, -1.37]}}, "dipole_of_the_free_adsorbate_debye": 0.0, "shift_of_the_vacuum_level_on_adsorption_eV": 0.3, "structure": {"about": "In Å, from the slab's nearest atom, with z along the outward normal.", "cell_ang": [[10.619, 0.0, 0.0], [3.333, 10.083, 0.0], [0.0, 0.0, 33.0]], "adsorbate": ["Al 0.59 -0.87 1.69", "C -0.35 0.27 2.99", "H -0.16 -0.06 4.01", "H -1.44 0.24 2.84", "H -0.03 1.31 2.92", "C 2.58 -0.86 1.69", "H 2.92 -0.96 2.73", "H 3.03 0.06 1.32", "H 3.02 -1.73 1.18", "C 0.01 -2.79 1.62", "H -0.08 -3.17 2.64", "H -0.98 -2.94 1.16", "H 0.75 -3.45 1.15"], "nearest_atoms_of_the_slab": ["O 0.00 0.00 0.00", "O -2.40 -1.56 -0.04", "O 2.25 1.79 -0.04", "O 1.27 -4.19 -1.20", "O 3.59 -2.51 -1.20", "O -0.09 -2.30 -1.30", "O 2.22 -0.63 -1.29", "Ge -0.57 -4.09 -1.45", "O -2.42 -4.00 -1.19", "Ge 1.76 -2.42 -1.49", "Ge 4.08 -0.73 -1.46", "O 4.56 1.04 -1.19", "Ge -1.25 -0.76 -1.14", "Ge 1.12 0.95 -1.14", "O 3.57 -4.94 -0.02", "O 1.25 -6.61 -0.02", "O 5.89 -3.26 -0.01", "Ge -3.57 -2.42 -1.09", "Ge 3.43 2.63 -1.09", "Ge 2.41 -5.77 -1.08", "Ge 4.73 -4.10 -1.08", "O -1.06 -5.87 -1.17", "O 5.92 -0.83 -1.17"]}}, "orbital_levels_from_the_vacuum_eV": {"about": "A thin slab's edges differ from a thick crystal's, and may be those of either face. An empty level within 1.2 eV of the vacuum is left out.", "r²SCAN+rVV10": {"clean_slab_over_the_whole_zone": {"highest_filled": -8.26, "lowest_empty": -5.97}, "free_adsorbate": {"highest_filled": -6.51}, "with_the_adsorbate_on_the_mesh": {"highest_filled": -6.56, "lowest_empty": -6.26, "shares_of_those_on_the_adsorbate": [0.94, 0.04]}}, "HSE06": {"clean_slab_over_the_whole_zone": {"highest_filled": -9.12, "lowest_empty": -5.63}, "free_adsorbate": {"highest_filled": -7.15}, "with_the_adsorbate_on_the_mesh": {"highest_filled": -7.05, "lowest_empty": -6.18, "shares_of_those_on_the_adsorbate": [0.96, 0.01]}}}, "notes_on_the_results": {"doubts": ["With the adsorbate the slab has little or no gap in r²SCAN+rVV10, so the energy may depend more than usual on the cell, the mesh and the functional."]}, "runs_below": "They are those on the slab with its adsorbate, and any that ran out of memory. The references' had like inputs, and are left out with their warnings. The first steps were stopped after six on purpose, which the DFT code can call a failure.", "run_times": ["relaxations with a learned potential, and not DFT (157 atoms): 52 s on one shared H100.", "search for poses with the learned potential PET-MAD-S 1.6.0 and D3 (157 atoms): 1,019 s on 16 vCPUs (Intel Xeon).", "r²SCAN+rVV10 first steps from several poses in the DFT code, 4 runs (157 atoms): 147 to 385 s each on 8 vCPUs (AMD EPYC).", "r²SCAN+rVV10 relaxation, 6 runs (157 atoms): 51 to 583 s each on 8 vCPUs (AMD EPYC).", "r²SCAN+rVV10 single point, 3 runs (157 atoms): 151 to 256 s each on 8 vCPUs (AMD EPYC).", "rev-vdW-DF2 and RPBE single points, 2 runs (157 atoms): 49 to 51 s each on 8 vCPUs (AMD EPYC).", "HSE06 single point, 2 runs (157 atoms): 15 s each on one H200.", "ωB97M-V single point (157 atoms): 24 s on one H200.", "run in the DFT code that needed more memory: 50 s on 8 vCPUs (AMD EPYC).", "r²SCAN+rVV10 single point (157 atoms): 281 s on 16 vCPUs (Intel Xeon)."]}